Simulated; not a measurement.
{"formula": "FrLi2As", "space_group": "Pmmn", "property": "refractive index and optical absorption", "method": {"name": "r²SCAN+rVV10 by independent particles, moved to HSE06's gap, without excitons, local fields, phonons or spin–orbit coupling", "program": "dft", "known_error": "In our tests on 54 crystals with direct gaps over 1.2 eV, it missed the refractive index measured below the gap by 3% on average, while Abbe numbers were about a quarter too high, and absorption near the edge was often only half the measured."}, "notes": ["The remaining notes are on the crystal's structure and ground state.", "Nearly all the compounds of Fr from which the hull is built are copies of like elements' compounds, so a missing competing phase is likelier than usual."], "caution": "The crystal's structure or ground state is in some doubt; see the notes after the results.", "structure": {"origin_choice": 2, "cell": {"a": 4.482, "b": 7.058, "c": 6.861}, "sites": [["Fr", "2a", 0.25, 0.25, 0.0918], ["Li", "4e", 0.25, 0.0653, 0.5752], ["As", "2b", 0.25, 0.75, 0.3776]], "relaxed_in": "r²SCAN+rVV10", "starting_structure": "a guess, made by putting other elements into another crystal's structure, with its cell estimated from like compounds, by learned potentials and a fit to DFT's volumes"}, "values": {"refractive_index_at_long_wavelengths": 2.52, "electronic_permittivity": 6.37, "refractive_index_at_589_nm": 2.91, "refractive_index_at_589_nm_by_polarisation": {"along a": 2.76, "along b": 2.86, "along c": 3.13}, "birefringence_at_long_wavelengths": 0.209, "birefringence_at_589_nm": 0.376, "abbe_number": null, "onset_of_direct_absorption_at_1_per_μm_eV": 1.53, "onset_above_band_gap_eV": 0.55, "onset_of_direct_absorption_at_10_per_μm_eV": 2.1, "direct_absorption_at_589_nm_per_μm": 10, "efficiency_of_an_ideal_solar_cell_0.5_μm_thick_by_direct_absorption_percent": 20.4}, "ground_state": {"method": "r²SCAN+rVV10", "program": "dft", "energy_above_hull_meV_per_atom": 0, "magnetic_order": "none"}, "notes_on_the_results": {"notes": ["Every transition is moved up by 0.23 eV, which makes the least direct gap 0.98 eV, as in HSE06. That is also its band gap.", "The transition across r²SCAN+rVV10's least direct gap, at Γ, is weak: its Kane energy 2|p|²/m is 0.45 eV, as a mean over polarisations (1.4 along a, 0.00 along b and 0.00 along c). The first transition at that point whose mean Kane energy is 1 eV or more lies 0.52 eV higher.", "Direct absorption that is under 1 per μm, but can still matter in a thick piece, begins at the least direct gap of 0.98 eV.", "Some polarisation reaches 1 per μm at 1.50 eV, and at 1.97 eV all of them do, a spread of 0.47 eV. By axis, it is first reached at 1.97 eV along a, 1.50 eV along b and 1.66 eV along c.", "Up to 8 eV, the mean ε₂, smoothed by 0.1 eV, has a peak of 9.2 at 4.3 eV.", "Light of 589 nm lies above the direct gap, so the index there is the real part of a complex one, which we haven't tested and which can change fast with the wavelength. The mean index doesn't rise from 656 nm to 486, where it is 2.96 and 2.88, so it has no Abbe number.", "Sunlight (AM1.5G) offers 49.6 mA/cm² above the band gap of 0.98 eV, of which a film 500 nm thick on a mirror, with no reflection at its front, absorbs 32.8. With only the radiative loss of a perfect absorber with that gap, a film's efficiency would be 20.4%.", "The onsets share the error of HSE06's gap. In our tests on 27 semiconductors to which it gave under 1 eV, HSE06 missed the measured gap by 0.2 eV on average.", "The remaining notes are on the crystal's structure and ground state.", "At its size, the gap in r²SCAN+rVV10 is typically 20 to 40% too narrow, by our tests, and can be under half the real one."]}, "run_times": {"this_property": ["HSE06 single point with band energies (8 atoms, 64 k-points, bands at 2 k-points): 33 s on 16 vCPUs (Intel Xeon).", "r²SCAN+rVV10 single point with independent-particle optics, 2 runs (8 atoms, 144 k-points): 31 s (1 k-point for the optics, 13 empty bands) and 5.1 min (40 empty bands, k·p interpolation between the k-points) on 4 vCPUs (Intel Xeon).", "Together these used 31 vCPU-minutes."]}}